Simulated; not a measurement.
{"formula": "CaAgP", "space_group": "P-62m", "property": "vacancy", "of": {"defect": "P vacancy", "site": ["P", "1a", 0, 0, 0], "charge": 0}, "method": {"name": "r²SCAN supercell, relaxed in a fixed cell", "program": "dft", "known_error": "In 25 pure metals the vacancy's energy was 0.3 eV from the measured one on average and up to 1.1 eV off; no alloy or metallic compound was checked, and of magnetic compounds only two oxides, whose O vacancies were 0.3 and 0.9 eV too high."}, "notes": ["It is in a supercell of 63 atoms that repeats every 10.9 Å.", "In the compound the chemical potential of P is at most its element's, and wherever it is lower, the vacancy costs less by as much.", "An element's sites are numbered in the order in which the structure lists them."], "caution": "The crystal's structure or ground state is in some doubt; see the notes after the results.", "values": {"formation_energy_with_its_atom_put_in_its_element_eV": 2.53, "the_same_with_no_atom_moved_eV": 2.69, "element_as": "black P (space group Cmce; measured enthalpies usually start from red P or else from white P, which lies higher)", "change_of_net_moment_muB": 0.0}, "structure": {"cell": {"a": 7.031, "c": 4.184}, "sites": [["Ca", "3f", 0.4119, 0, 0], ["Ag", "3g", 0.7482, 0, 0.5], ["P", "1a", 0, 0, 0], ["P", "2d", "1/3", "2/3", 0.5]], "relaxed_in": "r²SCAN", "starting_structure": "a measured one from the Crystallography Open Database"}, "ground_state": {"method": "r²SCAN", "program": "dft", "energy_above_hull_meV_per_atom": 0, "magnetic_order": "none"}, "notes_on_the_results": {"notes": ["Of the sites that DFT relaxed, the cheapest is P1.", "Relaxing moves the nearest atoms: 6 Ag by 0.09 Å inwards; 3 Ca by 0.06 Å inwards.", "A learned potential (PET-OMat) gave DFT its first guess, and found no other low minimum by pushing the atoms around this vacancy. A further site was relaxed only with that potential, which puts P2 higher, though it can misrank them.", "The remaining notes are on the crystal's structure and ground state.", "The ground state's bands, in r²SCAN, touch or overlap only slightly, and that functional can close a real gap."]}, "run_times": {"this_property": ["The learned potential PET-OMat, relaxations of a supercell with a vacancy (62 atoms, 2 defect positions): 38 s on 16 vCPUs (AMD EPYC).", "r²SCAN relaxation in a fixed cell, 2 runs (12 k-points, 4 steps): 43 s (63 atoms) and 49 s (62 atoms) on 16 vCPUs (AMD EPYC).", "r²SCAN single point, 5 runs: from 10 s (9 atoms, 224 k-points) to 63 s (62 atoms, 12 k-points, spin-polarised) on 16 vCPUs (AMD EPYC), summing to 3.2 min.", "r²SCAN single point (9 atoms, 84 k-points): 15 s on 4 vCPUs (AMD EPYC).", "Together these used 87 vCPU-minutes.", "Its runs, timed or not, include those on the perfect crystal, but not any shared ones behind its element's energy."]}}